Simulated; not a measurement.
{"formula": "IrGa5", "space_group": "I4/mcm", "property": "Mössbauer parameters", "of": {"nucleus": "193Ir"}, "method": {"name": "r²SCAN", "program": "dft", "known_error": "These runs use's own PAW data, which differ from the ground state's."}, "notes": ["Spin–orbit coupling is left out, which can move the gradients at and beside Ir. In our tests it moved some heavy elements' by next to nothing, and Bi's in Bi₂Se₃ by over half."], "values": {"sites": {"Ir": {"isomer_shift_mm_per_s": -0.35, "quadrupole_splitting_mm_per_s": -0.6, "Vzz_1e21_V_per_m2": -3.89, "asymmetry": 0, "Vzz_axis": "along c (towards a neighbouring Ga)"}}}, "structure": {"cell": {"a": 6.509, "c": 9.559}, "sites": [["Ir", "4a", 0, 0, 0.25], ["Ga", "4c", 0, 0, 0], ["Ga", "16l", 0.1494, 0.6494, 0.1429]], "relaxed_in": "r²SCAN", "starting_structure": "a calculated one, made by putting other elements into a structure from the Materials Project or the Crystallography Open Database and relaxing it with the learned potential PET-OMat"}, "ground_state": {"method": "r²SCAN", "program": "dft", "energy_above_hull_meV_per_atom": 2, "magnetic_order": "none"}, "notes_on_the_results": {"notes": ["The parameters are for atoms at rest. Velocities are for the γ ray of 73 keV. The splitting has the sign of eQVzz, for the ground level's tabulated quadrupole moment Q of +751 mb (Stone, IAEA, INDC(NDS)-0833, 2021).", "At Ir, a coarser mesh of k-points changes the quadrupole splitting by 0.04 mm/s.", "By Löwdin's projections in the DFT code, Ir's d orbitals hold 8.08 electrons, and dxy + dx²−y² − (dxz + dyz)/2 − dz² is +0.06, with z along the axis of Vzz. These counts move charge from anions to cations, so they compare only between sites with like neighbours, and to about 0.03 electron. A positive imbalance makes Vzz more positive, but uneven p orbitals, which aren't counted, often outweigh it.", "The isomer shift is against Ir metal, from the density at the nucleus by a straight line that is fitted to the measured shifts of 7 sites. So few sites make the known error itself unsure, and five of them are complex ions, which we calculated in salts of our own choice."]}, "run_times": {"this_property": ["r²SCAN single point with electric field gradients (12 atoms, 10×10×10 k-mesh): 53 s on 4 vCPUs (Intel Xeon).", "r²SCAN single point with electric field gradients on a coarser k-mesh as a check (12 atoms, 432 k-points): 19 s on 4 vCPUs (Intel Xeon).", "r²SCAN single point (12 atoms, 432 k-points): 26 s on 4 vCPUs (AMD EPYC).", "Together these used 6.5 vCPU-minutes."]}}